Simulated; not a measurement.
{"formula": "Li2ZrF6", "space_group": "P-31m", "property": "large polarons", "method": {"name": "r²SCAN, by Fröhlich's model and Feynman's solution of it, from the band masses, the Born charges and the vibrations at Γ", "program": "dft", "known_error": "In our tests on six simple semiconductors and halides, the electrons' coupling lay within 20% of the value that follows from measurements in five (listed by Devreese, arXiv:cond-mat/0004497) and was half of it in CuCl (whose measured phonon we took from memory), and holes, edges of d or f bands and compounds of Pb, Bi or Po weren't tested."}, "notes": ["Masses are in electron masses, at the polar phonons' energy from each band edge, and α is the Fröhlich coupling. The model leaves out short-range forces, which can trap a carrier whatever its α.", "Here k is in the reciprocal vectors of the cell that is given.", "The remaining notes are on the crystal's structure and ground state.", "The gap of a halide in r²SCAN is typically 25 to 35% too narrow, by our tests."], "caution": "Some of these results are doubtful; see the notes after them.", "structure": {"cell": {"a": 4.951, "c": 4.642}, "sites": [["Li", "2c", "1/3", "2/3", 0], ["Zr", "1b", 0, 0, 0.5], ["F", "6k", 0.3304, 0, 0.2431]], "relaxed_in": "r²SCAN", "starting_structure": "a measured one from the Crystallography Open Database"}, "values": {"electron_frohlich_coupling": 12.7, "electron_polaron_binding_meV": null, "electron_polaron_mass_m_e": null, "hole_frohlich_coupling": null, "hole_polaron_binding_meV": null, "hole_polaron_mass_m_e": null, "mean_longitudinal_polar_phonon_meV": 67}, "ground_state": {"method": "r²SCAN", "program": "dft", "energy_above_hull_meV_per_atom": 0, "magnetic_order": "none"}, "notes_on_the_results": {"notes": ["ε∞ is 2.27 and ε₀ is 9.06, and 1/ε∞ − 1/ε₀, as a mean over directions, is 0.330. The longitudinal polar modes that screen most lie between 48 and 78 meV.", "Electrons, at M: the conductivity mass is 5.7, and α uses ⟨√m⟩² = 7.0. Summed over the polar modes, α is 12.66, and with a mean phonon of 67 meV the length √(ħ/2mω) is 2.8 Å. The polaron is bound by 1330 meV, and its mass is 4500. With the band's anisotropy, the coupling is taken to add to the polaron's mass as α = 14.94 would in a round band. By direction and band, the masses run from about 3.1 to 13 or more, so one mass stands for them only roughly. The polaron's binding and mass count as no value, since so strongly coupled a carrier may well trap itself and hop, which a large polaron's model doesn't describe.", "Holes, at Γ: the conductivity mass is 1.9, and α uses ⟨√m⟩² = 7.2. Summed over the polar modes, α is 12.69, and with a mean phonon of 67 meV the length √(ħ/2mω) is 2.8 Å. The polaron is bound by 1340 meV, and its mass is 2300. With the band's anisotropy, the coupling is taken to add to the polaron's mass as α = 16.54 would in a round band. By direction and band, the masses run from about 0.95 to 20 or more, so one mass stands for them only roughly. The polaron's binding and mass are unsure, since so strongly coupled a carrier may well trap itself and hop, which a large polaron's model doesn't describe. None of these numbers for the holes counts as a value, since in some directions their band turns back short of the energy at which its mass is fitted, which can make the conductivity mass several times too light, and since in r²SCAN another valley at a point near k = (0.29, −0.15, 0.22), or a flat stretch of the band, lies within 0.05 eV of their edge, and the model leaves that out."]}, "run_times": {"this_property": ["r²SCAN DFPT Γ-point phonons, permittivity and Born charges with their ground state (9 atoms, 5×5×5 k-mesh, further k-points of its own for the field's response): 10 s on 16 vCPUs (AMD EPYC).", "r²SCAN single point with band energies, 5 runs (9 atoms, 5×5×5 k-mesh): from 6 s (bands at 16 k-points) to 8 s (bands at 54 k-points) on 4 vCPUs (AMD EPYC), summing to 37 s.", "Together these used 5.1 vCPU-minutes."]}}